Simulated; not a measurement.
{"formula": "Y2NiCu", "space_group": "Amm2", "property": "optical response and colour of a metal", "method": {"name": "r²SCAN", "program": "dft", "known_error": "In our tests on 21 metals, its reflectance near 633 nm missed the measured one by 4 percentage points in the median, but by 19 to 28 in copper, TiN and AuAl₂, and in an earlier test by 38 in VN."}, "notes": ["The spectrum is that of independent particles, without local fields or spin–orbit coupling. The free electrons' damping isn't calculated, but taken as 0.1 eV. The transitions between bands are smeared by 0.1 eV, and their lifetimes, which would smooth peaks and dips, are left out.", "A reflectance is a flat surface's at normal incidence, and the colour is that of its mirror reflection in daylight. They and ε are means over polarisations. The film is free-standing and has that mean ε, and the sunlight is AM1.5G. The sphere is far smaller than the wavelength, and a value for a range is a mean over photon energy.", "r²SCAN puts the filled d bands of Cu too high, so any transitions from them begin too low, in a true metal by some tenths of an eV.", "The lowest plasmon is taken as the first energy at which ε₁ rises through zero with an ε₂ under 2, or under 5 if that zero is sharp. The strongest peak of energy loss can lie far higher."], "caution": "The crystal's structure or ground state is in some doubt; see the notes after the results.", "structure": {"cell": {"a": 4.345, "b": 3.752, "c": 10.182}, "sites": [["Y", "2a", 0, 0, 0], ["Y", "2b", 0.5, 0, 0.2774], ["Ni", "2a", 0, 0, 0.7085], ["Cu", "2b", 0.5, 0, 0.569]], "relaxed_in": "r²SCAN", "starting_structure": "a guess, made by putting other elements into another crystal's structure, and relaxing or resizing it with learned potentials"}, "values": {"unscreened_plasma_energy_of_free_electrons_eV": 4.02, "least_unscreened_plasma_energy_over_polarisations_eV": 3.09, "polarisation_of_plasmon_and_onset": "along a", "lowest_plasmon_eV": 6.42, "interband_onset_eV": null, "reflectance_percent": {"450 nm": 52, "550 nm": 57, "633 nm": 56, "650 nm": 57}, "permittivity_at_633_nm": {"ε1": -4.5, "ε2": 16}, "interband_ε2": {"0.5 eV": 52, "0.75 eV": 56, "1 eV": 36, "1.25 eV": 29, "1.5 eV": 22, "2 eV": 16, "3 eV": 9.4, "5 eV": 4.9}, "plasmonic_quality_−ε1/ε2_at_633_nm": 0.27, "colour_CIELAB": {"L*": 80, "a*": -2, "b*": 5, "C*": 5}, "sunlight_absorbed_by_an_opaque_piece_percent": 38, "daylight_through_a_10_nm_film_percent": 29, "width_of_hyperbolic_range_eV": 0.0, "absorption_of_a_small_sphere_in_water_um2_per_um3": {"400 to 700 nm": 22, "700 to 1350 nm": 5.8}, "mean_interband_ε2_from_800_to_2500_nm": 39}, "ground_state": {"method": "r²SCAN", "program": "dft", "energy_above_hull_meV_per_atom": 5, "magnetic_order": "none"}, "notes_on_the_results": {"notes": ["The free electrons' plasma energy is 4.02 eV (4.6 along a, 4.2 along b and 3.1 along c). The plasmon is given for light polarised along a, where the crystal conducts best. That polarisation's ε₁ first rises through zero at 3.61 eV, but with an ε₂ of 6.5 that is too damped to count as a plasmon. The lowest zero that is sharp, or has little loss, is the plasmon at 6.42 eV. By axis, the lowest plasmons are: 6.42 eV (a zero at 3.61 eV is too damped) along a, none under 8 eV (a zero at 7.61 eV is too damped) along b and none under 8 eV (a zero at 0.40 eV is too damped) along c.", "For light polarised along a, the ε₂ of the transitions between bands is already over 1 at 0.3 eV, the lowest energy that is looked at, so no onset is given. A clear window, in which it stays under 1 just above the plasmon, is looked for only where the plasmon lies under 5 eV.", "At 633 nm, depending on the polarisation, it reflects 52% along a, 57% along b and 59% along c, a contrast of 7 points.", "The absorption of a small sphere of it in water has no strong, clear peak between 0.5 and 5 eV, but rises to 95 μm² per μm³ by 5 eV. The sphere's plasmon needs ε₁ near −3.5 and a small ε₂.", "From 6.43 eV to 7.12 eV, ε₁ is negative for one polarisation and positive for another, and that is the widest of several such stretches. But to count as hyperbolic it has to be larger in size than ε₂ in both, and no such range is 0.05 eV wide. Within that stretch it comes nearest at 6.60 eV, where ε is 0.68 + 3.6i along a, −1.4 + 3.0i along b and −1.6 + 2.9i along c.", "The remaining notes are on the crystal's structure and ground state.", "Learned potentials relaxed some other structures of this formula and put them higher, and DFT didn't calculate them, so one may still be lower."]}, "run_times": {"this_property": ["r²SCAN single point with independent-particle optics (4 atoms, 756 k-points, 40 empty bands): 17 min on 4 vCPUs (AMD EPYC)."]}}